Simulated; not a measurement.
{"formula": "BaBi2Te4", "space_group": "Cmcm", "property": "electric field gradients and quadrupole couplings", "method": {"name": "r²SCAN+rVV10", "program": "dft", "known_error": "In our tests on 74 crystals, 83 quadrupole couplings of various elements lay typically 10% from the measured ones, and within 25% four times in five, though small ones can be far off."}, "notes": ["The gradients are for atoms at rest. Vzz is the tensor's principal value of largest size. A coupling is the size of eQVzz/h, for the isotope's tabulated quadrupole moment Q (Stone, IAEA, INDC(NDS)-0833, 2021, and for Bi arXiv:2503.19488). A site's number counts its element's sites in the structure's order. The gradients are calculated with harder PAW data than usual, which can change the gradients at elements other than Bi by about a tenth.", "Spin–orbit coupling is left out, which can move the gradients at and beside Bi and Te. In our tests it moved some heavy elements' by next to nothing, and Bi's in Bi₂Se₃ by over half.", "The remaining notes are on the crystal's structure and ground state.", "Without spin–orbit coupling, the gap in r²SCAN+rVV10 of a compound of Pb, Bi or Po can be far wider than the real one, as it is in PbTe and Bi₂Te₃.", "With spin–orbit coupling a gap in r²SCAN+rVV10 is usually too narrow, so it needn't be nearer the real one than the gap without."], "values": {"sites": {"Ba": {"Vzz_1e21_V_per_m2": 6.96, "asymmetry": 0.2, "isotope": "137Ba", "quadrupole_coupling_size_MHz": 39.7, "highest_NQR_line_MHz": 20.0}, "Bi": {"Vzz_1e21_V_per_m2": -13.4, "asymmetry": 0.04, "Vzz_axis": "towards a neighbouring Te", "isotope": "209Bi", "quadrupole_coupling_size_MHz": 137, "highest_NQR_line_MHz": 22.9}, "Te1": {"Vzz_1e21_V_per_m2": -39.2, "asymmetry": 0.05}, "Te2": {"Vzz_1e21_V_per_m2": 37.9, "asymmetry": 0.72}, "Te3": {"Vzz_1e21_V_per_m2": -14.5, "asymmetry": 0.45}}}, "structure": {"cell": {"a": 4.537, "b": 14.76, "c": 15.5}, "sites": [["Ba", "4c", 0, 0.1119, 0.25], ["Bi", "8f", 0, 0.365, 0.0686], ["Te", "4a", 0, 0, 0], ["Te", "4c", 0, 0.4426, 0.25], ["Te", "8f", 0, 0.2703, 0.6137]], "relaxed_in": "r²SCAN+rVV10", "starting_structure": "a calculated one from the Alexandria database"}, "ground_state": {"method": "r²SCAN+rVV10", "program": "dft", "energy_above_hull_meV_per_atom": 50, "magnetic_order": "none"}, "notes_on_the_results": {"notes": ["Among the atoms of Bi, Vzz lies along 2 different directions.", "By Löwdin's projections, Bi's p orbital along the axis of Vzz holds 0.86 electrons, and the two across it 0.83 each on average. These counts move charge from anions to cations, so they compare only between sites with like neighbours, and to about 0.03 electron. In our tests an imbalance of under 0.2 electron followed the gradient poorly.", "The remaining notes are on the crystal's structure and ground state.", "Spin–orbit coupling takes the ground state's density of states at the Fermi level from 0.00 to 0.07 per eV per atom."]}, "run_times": {"this_property": ["r²SCAN+rVV10 single point with electric field gradients (14 atoms, 80 k-points, 800 eV cutoff): 2.5 min on 4 vCPUs (AMD EPYC).", "r²SCAN+rVV10 single point (14 atoms, 80 k-points): 46 s on 4 vCPUs (AMD EPYC).", "Together these used 13 vCPU-minutes."]}}